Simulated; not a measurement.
{"formula": "Na2NiNpO6", "space_group": "I4/mmm", "property": "magnetic ground state among collinear orders", "method": {"name": "r²SCAN+U (U = 2.4 eV on Ni)", "program": "dft", "known_error": "On oxides and halides with a U in our tests, it told rightly whether a magnet has a net moment or is an antiferromagnet in 158 of 184, missed measured ordered moments by 0.3 μB on average, and gave an order to 10 of 11 that really have none."}, "notes": ["The moments are spins alone, and a site's is that within a sphere whose radius is about 0.4 of its atom's shortest bond.", "A label such as O2 counts that element's sites, in the structure's order.", "The values with spin–orbit coupling rest on a further run, with no atom moved and the spins started along c. All the others leave it out.", "In our tests on oxides, the gap in r²SCAN with a U missed measured ones by 0.5 eV on average, and was about as often too wide as too narrow.", "With spin–orbit coupling a gap in r²SCAN+U is usually too narrow, so it needn't be nearer the real one than the gap without.", "With a U, an order of the d orbitals can distort a crystal far more than it really does."], "caution": "Some of these results are doubtful; see the notes after them.", "values": {"magnetic_order": "ferromagnetic", "kind_of_order_is_decided_in_this_method": false, "net_moment_μB_per_formula_unit": 1.0, "magnetisation_T": 0.096, "site_moments_μB": {"Ni": 1.02, "Np": 0.11, "O2": -0.05}, "with_spin_orbit": {"sizes_of_spin_moments_μB": {"Ni": 1.05}, "net_spin_moment_μB_per_formula_unit": 1.01}, "without_it_on_the_same_k_points": {"sizes_of_spin_moments_μB": {"Ni": 1.02}, "net_spin_moment_μB_per_formula_unit": 1.0}, "list_of_orders_from_another_structure_or_filling": [{"order": "parallel spins (1.3 μB on Ni)", "energy_meV_per_magnetic_atom": 0}, {"order": "spins opposed in 2/3 of the Ni–Ni pairs at 5.58 Å (1.4 μB on Ni)", "energy_meV_per_magnetic_atom": 3.4}, {"order": "spins opposed in 1/4 of the Ni–Ni pairs at 5.58 Å (1.3 μB on Ni)", "energy_meV_per_magnetic_atom": 39}, {"order": "spins opposed in half of the Ni–Ni pairs at 5.58 Å (1.3 μB on Ni)", "energy_meV_per_magnetic_atom": 86}]}, "structure": {"cell": {"a": 5.507, "c": 8.026}, "sites": [["Na", "4d", 0, 0.5, 0.25], ["Ni", "2a", 0, 0, 0], ["Np", "2b", 0, 0, 0.5], ["O", "4e", 0, 0, 0.26], ["O", "8h", 0.2399, 0.2399, 0]], "relaxed_in": "r²SCAN+U (U = 2.4 eV on Ni)", "starting_structure": "a calculated one from the Alexandria database"}, "ground_state": {"method": "r²SCAN+U", "program": "dft", "energy_above_hull_meV_per_atom": 124}, "notes_on_the_results": {"notes": ["By their coarse meshes of k-points, the list's energies can be several meV off.", "The runs in the list of orders had another structure, spin state or filling of the orbitals than the ground state, so their energies don't measure the coupling of its spins.", "The crystal's relaxation began in space group Fm-3m with 10 atoms in the primitive cell, and didn't keep that symmetry.", "The magnetic order is undecided, since the lowest states are too close to rank with confidence. One of them has opposed spins and no net moment, and the values are for another.", "This is the lowest state found from nine collinear starts. The list's distances and energies, per Ni, are from rougher runs with fewer k-points, on the structure to which parallel spins first relaxed. With the two compared states relaxed and with the full k-points, the best other state lies 0.4 meV per Ni higher. The list leaves out the state without moments, which lies at +883.", "Parallel spins gain 101 meV per Ni on leaving the crystal's symmetry, under which the electrons share a degenerate level's orbitals equally. That comes from filling some of those orbitals rather than others, together with the distortion, and mostly from the filling if the atoms hardly move.", "The electrons with a U may settle in several states, and this is the lowest that a search found in this cell. The orbitals with a U have less symmetry than the starting structure, and the atoms were free to follow."]}}